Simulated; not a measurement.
{"formula": "SrMnO(BO3)", "space_group": "Pnma", "property": "refractive index and optical absorption", "method": {"name": "r²SCAN+U by independent particles, moved to HSE06's gap, without excitons, local fields, phonons or spin–orbit coupling", "program": "dft", "known_error": "We have no test on magnets, and in our tests on 54 other crystals with direct gaps over 1.2 eV, it missed the refractive index measured below the gap by 3% on average."}, "notes": ["In a magnet one shift for all transitions is crude, and those within an ion's own shell, which colour many such crystals, are missing.", "The onsets share the error of HSE06's gap. In our tests on 44 magnetic insulators of 3d metals, HSE06 missed the measured gap, mostly an edge of absorption, by 0.7 eV on average, and was usually too wide.", "The remaining notes are on the crystal's structure and ground state.", "In our tests on oxides, the gap in r²SCAN with a U missed measured ones by 0.5 eV on average, and was about as often too wide as too narrow.", "r²SCAN+U can choose the wrong magnetic order, or give one to a crystal that really has none."], "caution": "The crystal's structure or ground state is in some doubt; see the notes after the results.", "values": {"refractive_index_at_long_wavelengths": 1.87, "electronic_permittivity": 3.48, "refractive_index_at_589_nm": 1.91, "refractive_index_at_589_nm_by_polarisation": {"along a": 1.81, "along b": 1.97, "along c": 1.93}, "birefringence_at_long_wavelengths": 0.139, "birefringence_at_589_nm": 0.16, "abbe_number": 27, "onset_of_direct_absorption_at_1_per_μm_eV": 3.82, "onset_above_band_gap_eV": 0.26, "onset_of_direct_absorption_at_10_per_μm_eV": 4.22, "direct_absorption_at_589_nm_per_μm": 0, "efficiency_of_an_ideal_solar_cell_0.5_μm_thick_by_direct_absorption_percent": 0.3}, "structure": {"cell": {"a": 6.152, "b": 5.986, "c": 8.987}, "sites": [["Sr", "4c", 0.0143, 0.25, 0.3521], ["Mn", "4a", 0, 0, 0], ["B", "4c", 0.1936, 0.25, 0.7427], ["O", "4c", 0.1259, 0.25, 0.0889], ["O", "4c", 0.2323, 0.25, 0.5915], ["O", "8d", 0.1725, 0.0478, 0.8168]], "relaxed_in": "r²SCAN+U (U = 1.7 eV on Mn)", "starting_structure": "a calculated one from the Open Quantum Materials Database"}, "ground_state": {"method": "r²SCAN+U", "program": "dft", "energy_above_hull_meV_per_atom": 0, "magnetic_order": "ferromagnetic", "kind_of_order_is_decided_in_this_method": false}, "notes_on_the_results": {"notes": ["Every transition is moved up by 1.49 eV, which makes the least direct gap 3.57 eV, as in HSE06. That is also its band gap, to within 0.02 eV.", "The transition across r²SCAN+U's least direct gap, at Γ, is forbidden or nearly so: its Kane energy 2|p|²/m is under 0.01 eV. The first transition at that point whose mean Kane energy is 1 eV or more lies 2.76 eV higher.", "Some polarisation reaches 1 per μm at 3.80 eV, and at 3.88 eV all of them do, a spread of 0.08 eV. By axis, it is first reached at 3.88 eV along a, 3.80 eV along b and 3.81 eV along c.", "Up to 11 eV, the mean ε₂, smoothed, has peaks of 0.98 at 4.3 eV, 2.5 at 5.0 eV, 3.0 at 7.4 eV and 2.7 at 9.9 eV.", "The remaining notes are on the crystal's structure and ground state.", "The magnetic order is undecided, since the lowest states are too close to rank with confidence.", "The gap depends on the order: in r²SCAN+U and on the same k-points, another state, with opposed spins and no net moment, has a gap that is 0.18 eV wider."]}, "run_times": {"this_property": ["HSE06 single point with band energies (28 atoms, 24 k-points, bands at 5 k-points, spin-polarised): 93 s on 16 vCPUs (AMD EPYC).", "r²SCAN+U single point with independent-particle optics, 2 runs (28 atoms, 120 k-points, spin-polarised): 46 s (1 k-point for the optics, 79 empty bands) and 19 min (116 empty bands) on 16 vCPUs (AMD EPYC).", "Together these used 5.7 vCPU-hours."]}}